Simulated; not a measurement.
{"molecule": "IrH(CO)4", "what": "The cross section and rate for the ionisation of tetracarbonylhydridoiridium by electrons, with its polarisability, in the gas", "formula": "C4HIrO4", "ligands": {"CO": "carbonyl"}, "about": "Each species is calculated as one molecule in vacuum, in its lowest form found. Molecules are chosen to fill series, and some have never been made.", "series": ["The ions of MH(CO)4, in the gas", "The ions of Ir(CO)4X, in the gas", "The ions of IrH(CO)ₙ, in the gas"], "method": {"structure": "The lowest form found of the neutral, a singlet, from starts that the learned potential OrbMol-v2 proposed. It was relaxed in ωB97X-D3(BJ), in PySCF.", "cross_section": "The binary-encounter-Bethe (BEB) model of Kim and Rudd (Phys. Rev. A 50, 3954), a formula with no fitted constant, on the binding and kinetic energies of Hartree–Fock orbitals from PySCF 2.15.1. Those are in def2-TZVP. The level with the largest share (100%) of the orbital that ωB97X-D3(BJ)'s ion lacks is moved to ωB97M-V's vertical ionisation energy, as is any that lies above that, and the others keep Hartree–Fock's energies, which are often too deep. The rates depend strongly on those levels, so they're rougher than the peak. It's the total over all the ions that a collision gives, but leaves out excitation followed by autoionisation. Orbitals of like energies are listed together. Atoms beyond Ne have that basis uncontracted, and SBKJC core potentials, after Huo and Kim (Chem. Phys. Lett. 319, 576). Ionisation from those cores is left out.", "on_G₀W₀'s_levels": "The same sum, on ωB97X-D3(BJ)'s orbitals in that basis, with their binding energies from PySCF's G₀W₀ (density-fitted, by analytic continuation), and with no level moved. Each estimates a band of the photoelectron spectrum, without spin–orbit coupling, though beyond about 20 eV a real band often breaks up into satellites. Levels that DFT puts deeper than 40 eV only keep DFT's energies, and are marked so. A level's make-up is Löwdin's, in the free atoms' orbitals.", "dipole_and_polarisability": "ωB97M-V without its VV10 term, in PySCF, with all electrons in x2c-TZVPPall and diffuse functions. The polarisability is the electronic part alone, from the dipole in small static fields."}, "checks_against_measurements": ["On 1 measured peak cross section of a transition metal's compound, BEB on Hartree–Fock's levels is off by 0.30 Å² (2.0%), but that is too few to judge. BEB on G₀W₀'s levels is off by 9.7%.", "The rates, and the cross sections away from the peak, aren't checked.", "On 23 measured first photoelectron bands of transition metals' compounds (mostly closed shells), G₀W₀ is off by a mean of 0.25 eV (2.6%) and at most 0.7 eV, which passes the limit of 5% that was set beforehand. Their deeper levels aren't checked.", "On 16 measured polarisabilities (of hydrides, halides, three metallocenes and OsO4), ωB97M-V is off by a mean of 0.31 Å³ (3.6%), which passes the limit of 6% that was set beforehand, as do its trends. It had no case like this one, so this counts as unchecked."], "vertical_ionisation_energy_eV": {"ωB97M-V": 8.99, "PBE0-D3(BJ)": 9.12, "r²SCAN-D4": 9.15, "B2GP-PLYP-D3(BJ)": 9.22}, "Hartree–Fock_orbitals_[binding_eV,kinetic_eV,electrons]": [[9.9, 48.2, 4, "moved to the ionisation energy"], [12.7, 56.5, 4], [12.9, 31.3, 2], [17.7, 52.8, 12], [18.6, 51.4, 8], [19.0, 51.8, 2], [20.1, 53.3, 2], [22.3, 68.0, 6], [23.3, 56.3, 2], [41.5, 77.8, 8], [68.0, 60.0, 6], [115.5, 45.8, 2], [310.5, 436.2, 8], [562.4, 794.4, 8]], "BEB_cross_section_Å²": {"10 eV": 0.261, "12 eV": 0.797, "15 eV": 1.9, "20 eV": 4.06, "30 eV": 8.95, "50 eV": 13.6, "70 eV": 15.2, "100 eV": 15.5, "200 eV": 13.2, "500 eV": 8.25, "1000 eV": 5.13}, "its_peak": {"eV": 91, "Å²": 15.6}, "BEB_rate_coefficient_for_Maxwellian_electrons_m³_per_s": {"kT = 2 eV": {"value": 4e-16, "with_the_methods'_highest_and_lowest_ionisation_energies": [3.5e-16, 4e-16]}, "kT = 3 eV": {"value": 2.8e-15, "with_the_methods'_highest_and_lowest_ionisation_energies": [2.5e-15, 2.8e-15]}, "kT = 5 eV": {"value": 1.7e-14, "with_the_methods'_highest_and_lowest_ionisation_energies": [1.6e-14, 1.7e-14]}, "kT = 10 eV": {"value": 9.1e-14, "with_the_methods'_highest_and_lowest_ionisation_energies": [8.9e-14, 9.1e-14]}}, "on_G₀W₀'s_levels": {"G₀W₀_levels_[binding_eV,kinetic_eV,electrons,make-up]": [[9.0, 50.2, 4, "45% Ir 5d"], [10.9, 57.1, 4, "78% Ir 5d"], [11.9, 34.6, 2, "49% H 1s"], [16.0, 54.5, 10, "62% O 2p, 29% C 2p"], [16.3, 53.0, 6, "47% O 2p, 27% C 2p"], [16.7, 57.2, 2, "35% O 2p, 26% Ir 5d"], [16.8, 51.3, 4, "58% O 2p, 33% C 2p"], [17.4, 58.1, 2, "49% O 2p"], [19.3, 66.6, 6, "42% O 2p, 25% C 2s"], [20.0, 50.1, 2, "31% C 2s, 20% C 2p"], [35.3, 79.0, 8, "57% O 2s"], [61.0, 60.5, 6, "98% Ir 5p", "DFT's"], [104.2, 46.8, 2, "94% Ir 5s", "DFT's"], [283.8, 435.4, 8, "99% C 1s", "DFT's"], [525.7, 793.7, 8, "100% O 1s", "DFT's"]], "BEB_cross_section_Å²": {"10 eV": 0.246, "12 eV": 0.931, "15 eV": 2.32, "20 eV": 5.46, "30 eV": 11.2, "50 eV": 16.3, "70 eV": 17.9, "100 eV": 18.1, "200 eV": 15.2, "500 eV": 9.37, "1000 eV": 5.8}, "its_peak": {"eV": 87, "Å²": 18.2}, "BEB_rate_coefficient_for_Maxwellian_electrons_m³_per_s": {"kT = 2 eV": 4.7e-16, "kT = 3 eV": 3.4e-15, "kT = 5 eV": 2.1e-14, "kT = 10 eV": 1.1e-13}, "agreement": "Its first level, at 9.01 eV, is 1% below ωB97M-V's vertical ionisation energy without its spin–orbit shift. Its peak is 17% above that on Hartree–Fock's levels, and its rate at kT = 3 eV is 24% above theirs."}, "in_ωB97M-V": {"dipole_moment_D": 0.76, "mean_polarisability_Å³": 14.6}, "atoms_in_ωB97X-D3(BJ)_Å": "Ir 0.000 0.000 0.000; H -0.632 -0.148 1.482; C 0.774 0.184 -1.805; O 1.220 0.291 -2.840; C -0.032 -1.944 0.027; O -0.070 -3.079 0.083; C 1.430 0.926 0.937; O 2.247 1.460 1.519; C -1.652 0.955 -0.375; O -2.630 1.506 -0.553", "run_times": ["ωB97X-D3(BJ) relaxations of a neutral species, with its vibrations, and its single points in four functionals and with spin–orbit coupling, and its ions at that structure, its Hartree–Fock orbitals and its dipole in small fields, in PySCF (10 atoms): 1,339 s on 8 vCPUs (AMD EPYC).", "ωB97X-D3(BJ) single points of a neutral and its cation, with the neutral's Hartree–Fock orbitals and G0W0 levels, in PySCF (10 atoms): 100 s on 8 vCPUs (AMD EPYC)."]}